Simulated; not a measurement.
{"formula": "CaGa2Sb2O7", "space_group": "R32", "property": "relaxed structure and formation energy", "method": {"name": "r²SCAN", "program": "dft", "known_error": "On oxides and halides in our tests, it missed measured formation enthalpies by 0.07 eV per atom and volumes by 1% on average. Its competing phases and elements may have used any of our builds. Put on one zero, their energies agreed within 0.13 meV per atom in nine of ten, but about one magnetic run in fifty ended in another state."}, "notes": ["A learned potential took the relaxation's first steps, and DFT finished it. No distortion of lower symmetry was looked for, except any that an order of spins or orbitals brings, so the crystal may be unstable against one.", "The values with spin–orbit coupling rest on a further run, with no atom moved. All the others leave it out.", "The hull is built from a list of measured and predicted phases of these elements, in the same method. Most of those were relaxed by a learned potential and then loosely by DFT, which in a few left the potential's cell as it was.", "A label such as O1 counts that element's sites, in the structure's order.", "Our list of phases has no other structure of this formula, so none was compared.", "The gap in r²SCAN is typically 20 to 30% too narrow, by our tests."], "values": {"formation_energy_eV_per_atom": -1.993, "energy_above_hull_meV_per_atom": 56, "cohesive_energy_eV_per_atom": 4.72, "band_gap_eV": 3.56, "gap_is_direct": false, "least_direct_gap_eV": 3.72, "density_g_per_cm3": 4.67, "volume_Å3_per_atom": 15.86, "magnetic_order": "none", "formation_energy_with_spin_orbit_eV_per_atom": -1.988, "band_gap_with_spin_orbit_eV": 3.55, "least_direct_gap_with_spin_orbit_eV": 3.71, "dimensions_of_bonding": 3, "is_polar": false, "nearest_neighbours_Å": {"Ga–O": 1.8, "Sb–O": 1.97, "Ca–O": 2.43}, "neighbours": {"Ca": "6 O at 2.43 Å [CaO₆ trigonal prism]", "Ga": "4 O (1 at 1.80 and 3 at 1.85 Å) [GaO₄ tetrahedron]", "Sb": "3 O at 1.97 Å [SbO₃ trigonal pyramid]", "O1": "2 Ga at 1.80 Å (180° apart)", "O2": "1 Ga at 1.85 Å, 1 Sb at 1.97 Å (Ga–O–Sb 109°) and 1 Ca at 2.43 Å"}, "shortest_distances_of_other_pairs_Å": {"Ga–Sb": 3.12, "Ga–Ga": 3.61, "Ca–Ga": 3.7, "Ca–Sb": 3.99}, "lowest_mixture_of_other_formulas": [{"formula": "Ca2Sb2O7", "space_group": "Imma", "share_of_atoms": 0.458, "formation_energy_eV_per_atom": -2.36, "structure_is_from": "the Materials Project"}, {"formula": "Ga2O3", "space_group": "C2/m", "share_of_atoms": 0.278, "formation_energy_eV_per_atom": -2.087, "structure_is_from": "the Materials Project"}, {"formula": "Ga4Sb2O9", "space_group": "Pbam", "share_of_atoms": 0.208, "formation_energy_eV_per_atom": -1.862, "structure_is_by_analogy": true}, {"formula": "Sb", "share_of_atoms": 0.056}], "energy_above_that_mixture_meV_per_atom": 56}, "structure": {"cell": {"a": 5.334, "c": 23.166}, "sites": [["Ca", "3a", 0, 0, 0], ["Ga", "6c", 0, 0, 0.4221], ["Sb", "6c", 0, 0, 0.2237], ["O", "3b", 0, 0, 0.5], ["O", "18f", 0.0115, 0.6446, 0.9361]], "relaxed_in": "r²SCAN", "before_relaxation": {"source": "a calculated one, made by putting other elements into a structure from the Materials Project or the Crystallography Open Database and relaxing it with the learned potential PET-OMat", "space_group": "R32", "cell": {"a": 5.402, "c": 23.541}, "sites": [["Ca", "3a", 0, 0, 0], ["Ga", "6c", 0, 0, 0.4225], ["Sb", "6c", 0, 0, 0.2244], ["O", "3b", 0, 0, 0.5], ["O", "18f", 0.0105, 0.6454, 0.9363]]}}, "notes_on_the_results": {"notes": ["Through its 6 O, Ca shares corners with 6 Ga and 6 Sb. Through its 4 O, Ga shares corners with 3 Ca, 1 Ga (Ga–O–Ga 180°) and 3 Sb. Through its 3 O, Sb shares corners with 3 Ca and 3 Ga.", "The formation energy is relative to fcc Ca, α-Ga, rhombohedral Sb and O₂ molecules.", "No moments survive from a start with parallel spins.", "The band gap is indirect, from Γ to a point near k = (0.34, 0.34, 0). The least direct gap lies at a point near k = (0.32, 0.37, 0.18). Here k is in the reciprocal axes of the conventional cell."]}, "run_times": {"relaxation_and_ground_state": ["r²SCAN single point, 3 runs (12 atoms): from 8 s (196 k-points) to 11 s (49 k-points, spin-polarised) on 4 vCPUs (Intel Xeon), summing to 28 s.", "r²SCAN relaxation (12 atoms, 49 k-points, 5 steps): 18 s on 4 vCPUs (Intel Xeon Platinum 8375C).", "r²SCAN single point with band energies, 4 runs (12 atoms, 49 k-points): from 8 s (bands at 15 k-points) to 26 s (bands at 26 k-points) on 4 vCPUs (Intel Xeon), summing to 63 s.", "r²SCAN+SOC single point with band energies (12 atoms, 32 k-points, bands at 11 k-points): 15 s on 4 vCPUs (Intel Xeon 6975P-C).", "Together these used 8.3 vCPU-minutes."]}}